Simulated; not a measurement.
{"property": "core-level binding energies and their shifts (XPS)", "surface": "Si(100)-(2×1), with one Cl on each dimer atom", "species": "butanal (butanal), after a reaction on the surface. Its O is bonded to 1 Si of the surface; 1 of its C is bonded to 1 Si of the surface. It has gone into one of the slab's bonds. Within the slab 1 Si–Si bond opened.", "structure_from": "r²SCAN+rVV10 in our DFT code relaxed it, after a search with a learned potential. That search was for the whole adsorbate and met this product on the way, so other products may lie lower, and the barrier to it wasn't calculated. In that functional it lies at -1.19 eV from the clean slab and the free adsorbate.", "series": ["Core levels of the products of the adsorption of aldehydes and ketones on Si(100)-(2×1), with one Cl on each dimer atom, changing the groups on the carbonyl", "Core levels of the products of the adsorption of butanal on Si(100), changing how the surface is ended"], "slab": "The slab was cut from the bulk crystal, with 7 atomic layers and an H-capped back. The lowest 2 layers and their H are held. Here its cell has 56 Si, 24 H, 8 Cl, 4 C and O in all, on 1.18 nm², which makes 0.85 of the added species per nm².", "definition": "A binding energy is the energy that takes one electron out of that atom's core shell, with the other electrons relaxed and the nuclei held, as in the main line of an X-ray photoelectron spectrum (XPS). It counts from the clean face's vacuum level, with the substrate's own lines held where they are on the clean face, as spectra are aligned in practice. A measured spectrum counts from the sample's Fermi level, and so lies several eV lower, so it's the distances between the lines here, the substrate's included, that compare with one. A shift is this line less the other, so that a positive one is a higher binding energy. Its initial-state part is the change in the depth of the shell's Kohn–Sham level without a hole, and its final-state part is the rest, which is negative where the hole is better screened. Satellites, multiplets and vibrations are left out.", "method": "Plane-wave PAW DFT in VASP 6.6.1, in r²SCAN, HSE06 and PBEsol, all on that one structure, with a cutoff of 450 eV, real-space projectors, Gaussian smearing of 0.05 eV, a shifted 2×2 mesh, and the Coulomb kernel cut off across the vacuum. The PAW files are Si_GW, H, Cl_GW, C and O. Each energy is the difference of two self-consistent total energies, with and without the hole (ΔSCF). The hole is spherical and has no spin, and the rest of the core is frozen. The runs have no spin. The electron leaves the slab. Our own classical correction turns the thin slab, with a hole in every cell, into a thick solid with one hole. It treats the hole as a charge in a layered dielectric (after Komsa and Pasquarello, Phys. Rev. Lett. 110, 095505, 2013), whose permittivity is the slab's own answer to a field in r²SCAN. With a hole the bands' fillings are held, with few or no empty bands, so VASP's warnings of too few bands and of their order are expected. The energy is minimised until a step gains under 3 meV, or for at most 16 steps (twice, if those still gain over 30), in PBEsol from the ground state's orbitals, and then in each other functional from the last one's. That aims at the state which grows out of the ground state, though where the hole pulls an empty level down, electrons can drift into it. HSE06 took one point of that mesh, plus r²SCAN's change from there to the whole mesh. Charges are Bader's, from critic2, and count the hole's own. They're only a rough guide to a shift, since a hole makes its atom's basin swell, and the border between two atoms of one element moves easily. So a species' gain of Bader electrons overstates what the hole draws from the slab, most of all where its atom is bonded to the surface. A bond here is a distance within about 0.4 Å of the sum of two covalent radii.", "scale": "The calculation gives only differences, so each functional is made to match one measured line of each element, which no shift depends on: O 1s at 539.9 eV in H2O gas (as given by Ozaki et al., 2016); C 1s at 290.84 eV in CH4 gas (as given by Wang and Chong, 2025); Si 2p3/2 at 107.1 eV in SiH4 gas (our estimate from the 107.3 eV that Ozaki et al., 2016 give for Si 2p, which we take for the doublet's centre).", "known_errors": "Our lab check was on bare and ended faces of Si, Ge, diamond and SiC, small organic molecules on Si and Ge, and bare III–V faces. r²SCAN missed 31 measured shifts between two lines of one element in one sample by 0.12 eV on average, or 25% of their mean size (HSE06 by 0.12 eV and PBEsol by 0.14 eV), and by 0.6 at most, and had the right sign in 24 of the 25 of 0.2 eV or more. It missed 6 distances between lines of unlike elements by 0.17 eV on average, or 0.06% (HSE06 by 0.16 eV and PBEsol by 0.24 eV), and by 0.3 at most. In a change of those from one species or surface to another it missed by 0.23 eV, or 25% of the changes' mean size. That met our own marks. On the molecules by which we chose the PAW files, r²SCAN's shifts differed on average from those of all-electron PySCF, whose whole core relaxes, by 0.03 eV for O (2%; 8 molecules; 0.05 eV in the final-state part alone), 0.05 eV for C (1%; 10 molecules; 0.03 eV in the final-state part alone) and 0.18 eV for Si (7%; 6 molecules; 0.11 eV in the final-state part alone). In tests on a few insulators and semiconductors, a line moved by 0.03 eV on average and 0.16 at most with the holes twice as far apart, at the same coverage (21 holes, in PBEsol); by 0.03 eV on average and 0.10 at most with a thicker slab (9 holes, in PBEsol); by 0.01 eV on average and 0.08 at most with a finer k-mesh (15 holes, in PBEsol); by 0.03 eV on average and 0.13 at most with a cutoff of 600 eV and exact projectors (9 holes, in r²SCAN). No shift of a surface species from a free molecule was checked against measurements, and such a one also has the error of the face's vacuum level. The lines are for this coverage, and include the field of the species in the other cells. In three PBEsol tests outside metals, a quarter of the coverage moved a line by 0.14 to 0.37 eV, or 14 to 27% of the species' change to the vacuum level. A line also depends on its structure: bonds 0.02 Å shorter moved one molecule's Hf 4f by 0.22 eV.", "substrate": {"about": "Its own lines are of a hole on one atom near the clean slab's middle, which is only 6 Å under its outermost atoms, moved by their initial-state shifts to the mean of that element's atoms there.", "binding_energy_eV": {"Si 2p3/2": {"r²SCAN": 104.93, "HSE06": 105.07, "PBEsol": 105.01}}, "standard_deviation_of_those_atoms'_levels_in_r²SCAN_eV": {"Si": 0.14}, "electronic_permittivity_in_the_slab's_middle_in_r²SCAN": 11.4, "change_of_the_vacuum_level_from_the_clean_face's_in_r²SCAN_eV": -0.37}, "lines": [{"line": "O 1s", "atom": "O1", "which_is": "O in C4H8O, bonded to C, and to Si of the surface", "atoms_like_it_with_itself": 1, "bond_lengths_ang": {"C": [1.44], "surface Si": [1.64]}, "height_over_the_clean_face's_outermost_heavy_atom_ang": -1.1, "binding_energy_eV": {"r²SCAN": 537.15, "HSE06": 537.15, "PBEsol": 537.19}, "shifts": [{"from": "free butanal's O bonded to C", "eV": {"r²SCAN": -1.05, "HSE06": -1.05, "PBEsol": -1.1}, "initial-state_part_in_r²SCAN_eV": 1.59, "final-state_part_in_r²SCAN_eV": -2.64}], "in_r²SCAN": {"bader_charge_without_and_with_the_hole_e": [-1.38, -0.82], "species'_gain_of_bader_electrons_with_the_hole": 0.32, "correction_for_the_hole's_images_already_included_eV": 2.66}}, {"line": "C 1s", "atom": "C2", "which_is": "C in C4H8O, bonded to H, O and C, and to Si of the surface", "atoms_like_it_with_itself": 1, "bond_lengths_ang": {"H": [1.1], "O": [1.44], "C": [1.51], "surface Si": [1.89]}, "height_over_the_clean_face's_outermost_heavy_atom_ang": -0.5, "binding_energy_eV": {"r²SCAN": 290.82, "HSE06": 290.92, "PBEsol": 290.81}, "shifts": [{"from": "free butanal's C bonded to H, O and C", "eV": {"r²SCAN": -2.84, "HSE06": -2.86, "PBEsol": -2.78}, "initial-state_part_in_r²SCAN_eV": 0.07, "final-state_part_in_r²SCAN_eV": -2.91}], "in_r²SCAN": {"bader_charge_without_and_with_the_hole_e": [-0.21, -0.86], "species'_gain_of_bader_electrons_with_the_hole": 0.38, "correction_for_the_hole's_images_already_included_eV": 2.73}}, {"line": "C 1s", "atom": "C3", "which_is": "C in C4H8O, bonded to 2 H and 2 C", "atoms_like_it_with_itself": 2, "bond_lengths_ang": {"H": [1.09, 1.1], "C": [1.52, 1.53]}, "height_over_the_clean_face's_outermost_heavy_atom_ang": 1.8, "binding_energy_eV": {"r²SCAN": 289.74, "HSE06": 289.76, "PBEsol": 289.75}, "shifts": [{"from": "free butanal's C bonded to 2 H and 2 C (the one at 290.87 eV in r²SCAN, 1.52 and 1.52 Å from its heavy neighbours)", "eV": {"r²SCAN": -1.13, "HSE06": -1.13, "PBEsol": -1.18}, "initial-state_part_in_r²SCAN_eV": 0.35, "final-state_part_in_r²SCAN_eV": -1.48}], "in_r²SCAN": {"bader_charge_without_and_with_the_hole_e": [0.03, -1.09], "species'_gain_of_bader_electrons_with_the_hole": 0.16, "range_of_the_like_atoms'_initial-state_shifts_from_this_one_eV": [0.0, 0.31], "correction_for_the_hole's_images_already_included_eV": 3.23}}, {"line": "C 1s", "atom": "C4", "which_is": "C in C4H8O, bonded to 3 H and C", "atoms_like_it_with_itself": 1, "bond_lengths_ang": {"H": [1.09, 1.09, 1.09], "C": [1.52]}, "height_over_the_clean_face's_outermost_heavy_atom_ang": 3.2, "binding_energy_eV": {"r²SCAN": 289.94, "HSE06": 289.95, "PBEsol": 289.92}, "shifts": [{"from": "free butanal's C bonded to 3 H and C", "eV": {"r²SCAN": -0.85, "HSE06": -0.85, "PBEsol": -0.89}, "initial-state_part_in_r²SCAN_eV": 0.29, "final-state_part_in_r²SCAN_eV": -1.14}], "in_r²SCAN": {"bader_charge_without_and_with_the_hole_e": [0.0, -1.09], "species'_gain_of_bader_electrons_with_the_hole": 0.12, "correction_for_the_hole's_images_already_included_eV": 3.51}}, {"line": "Si 2p3/2", "atom": "Si5", "which_is": "surface Si bonded to Cl and 2 Si, and to C of the species", "atoms_like_it_with_itself": 1, "bond_lengths_ang": {"Cl": [2.05], "Si": [2.33, 2.37], "species C": [1.89]}, "height_over_the_clean_face's_outermost_heavy_atom_ang": -1.8, "binding_energy_eV": {"r²SCAN": 105.76, "HSE06": 105.9, "PBEsol": 105.73}, "shifts": [{"from": "the substrate's own line", "eV": {"r²SCAN": 0.83, "HSE06": 0.82, "PBEsol": 0.72}, "initial-state_part_in_r²SCAN_eV": 0.4, "final-state_part_in_r²SCAN_eV": 0.43}], "in_r²SCAN": {"bader_charge_without_and_with_the_hole_e": [1.38, 0.18], "correction_for_the_hole's_images_already_included_eV": 2.57}}, {"line": "Si 2p3/2", "atom": "Si6", "which_is": "surface Si bonded to Cl and 2 Si, and to O of the species", "atoms_like_it_with_itself": 1, "bond_lengths_ang": {"Cl": [2.05], "Si": [2.33, 2.36], "species O": [1.64]}, "height_over_the_clean_face's_outermost_heavy_atom_ang": -1.9, "binding_energy_eV": {"r²SCAN": 106.39, "HSE06": 106.53, "PBEsol": 106.3}, "shifts": [{"from": "the substrate's own line", "eV": {"r²SCAN": 1.47, "HSE06": 1.46, "PBEsol": 1.29}, "initial-state_part_in_r²SCAN_eV": 0.9, "final-state_part_in_r²SCAN_eV": 0.57}], "in_r²SCAN": {"bader_charge_without_and_with_the_hole_e": [1.49, 0.64], "correction_for_the_hole's_images_already_included_eV": 2.54}}], "agreement_of_the_functionals": {"shifts_whose_sign_they_agree_on": 6, "shifts_whose_sign_they_disagree_on": 0, "their_mean_span": "0.09 eV, or 6% of the shifts' mean size"}, "clean_face's_top_atoms'_binding_energies_in_r²SCAN_eV": ["Si bonded to Cl and 3 Si, 1.9 Å deep: 105.80", "Si bonded to 4 Si, 3.2 Å deep: 104.85"], "structure": {"about": "In Å, with z along the outward normal. The atoms with lines are numbered, and the rest of the species and the slab's nearest atoms follow.", "cell_ang": [[10.872, 0.0, 0.0], [0.0, 10.872, 0.0], [0.0, 0.0, 25.0]], "atoms": ["O1 0.00 0.00 0.00", "C2 -0.12 1.30 0.63", "C3 0.03 0.28 2.94", "C4 -0.67 0.14 4.29", "Si5 -1.11 2.19 -0.71", "Si6 1.33 -0.54 -0.79", "C -0.77 1.16 1.99", "H -0.10 -0.49 4.97", "H -1.66 -0.30 4.17", "H -0.80 1.12 4.77", "H 1.03 0.69 3.07", "H 0.16 -0.71 2.49", "H -0.87 2.17 2.41", "H -1.78 0.77 1.87", "H 0.89 1.74 0.75", "Cl -2.26 3.55 0.30", "Cl 2.67 -1.03 0.69", "Si 0.18 3.48 -2.15", "Si 0.08 -2.03 -2.09", "Si 2.71 0.87 -2.06", "Si -2.52 0.75 -1.96", "Cl -4.02 -0.68 1.15", "Cl 1.32 4.79 1.05", "Cl -1.22 -3.27 1.12", "Si 1.94 4.37 -0.88", "Cl 4.10 2.22 1.14", "Si 3.64 2.66 -0.83", "Si -1.75 -2.81 -0.82"]}, "run_times": ["the ground state of a slab in VASP, in PBEsol and then r²SCAN, with its answer to a field (93 atoms): 643 s on 16 vCPUs (AMD EPYC).", "the ground state of a slab in VASP, in PBEsol and then r²SCAN and then HSE06 (93 atoms): 906 s on 16 vCPUs (AMD EPYC).", "a core hole of a slab in VASP, in PBEsol and then r²SCAN, 6 runs (93 atoms): 250 to 338 s each on 16 vCPUs (AMD EPYC, Intel Xeon).", "a core hole of a slab in VASP, in PBEsol and then r²SCAN and then HSE06, 6 runs (93 atoms): 401 to 534 s each on 16 vCPUs (AMD EPYC, Intel Xeon)."]}